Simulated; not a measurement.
{"formula": "Li2ZrF6", "space_group": "P-31m", "property": "the optical frequencies, with the atoms that move in each", "method": {"name": "lattice dynamics at Γ, starting from the crystal as relaxed in PBE0", "program": "our DFT code", "run_in": "PBE0", "as_run": ["Our DFT code calculated the vibrations at Γ by perturbation theory in PBE0, for the relaxed crystal."], "in_general": "The harmonic frequencies at the zone centre of the primitive cell are calculated in the ground state's own method and magnetic order, for a metal or an insulator. They leave out the longitudinal shift, anharmonicity and the rest of the zone, so they can't show that a crystal is stable. Against 15 or more crystals' measurements, r²SCAN's and HSE06's highest frequency was typically 2 or 3% off, more if soft. Our DFT code gives the force constants, or VASP the forces on displaced atoms, from which our own scripts take them. The scripts impose the crystal's symmetry and the acoustic sum rule, and find the modes."}, "notes": ["Our DFT code calculated the vibrations at Γ by perturbation theory in PBE0, for the relaxed crystal."], "structure": {"cell": {"a": 4.989, "c": 4.659}, "sites": [["Li", "2c", "1/3", "2/3", 0], ["Zr", "1b", 0, 0, 0.5], ["F", "6k", 0.3268, 0, 0.2444]], "relaxed_in": "PBE0", "starting_structure": "a measured one from the Crystallography Open Database"}, "values": {"lowest_optical_vibration_at_Γ_in_cm⁻¹": 167, "highest_vibration_at_Γ_without_the_longitudinal_shift_in_cm⁻¹": 580}, "notes_on_the_results": {"notes": ["Optical vibrations at Γ in cm⁻¹, each with the element that has the largest share of its kinetic energy: 167 (×2, 100% F), 171 (68% F), 179 (×2, 76% F), 204 (98% F), 236 (×2, 92% F), 239 (98% Li), 243 (×2, 99% F), 263 (100% F), 282 (×2, 89% Li), 302 (100% F), 307 (74% Li), 355 (×2, 86% Li), 444 (×2, 71% F), 479 (×2, 87% F), 492 (54% F), 580 (100% F). In a polar crystal these are the transverse frequencies.", "Each element's frequency in cm⁻¹, if one of its atoms moved in every primitive cell, all in step, with the other atoms held, as a root mean square over sites and directions: Li 316, Zr 265 and F 313. The root mean square of all the frequencies at Γ, with the three acoustic ones as zero, is 309 cm⁻¹."]}, "run_times": {"this_calculation": ["Our DFT code, PBE0 DFPT Γ-point phonons with their ground state (9 atoms, 96 k-points): 2.7 min on 16 vCPUs (AMD EPYC)."]}}